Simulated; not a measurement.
{"title": "On bare β-Ga₂O₃(010), Hhfac hands one hfac to one Ga atom, while the rest of it bonds to an O atom", "sort": "barrier of a ligand's transfer to an oxide", "process": "A model of a step in thermal atomic layer etching. Materials and reagents are varied systematically, so this pair needn't be a known or workable etch.", "equation": "O* + Hhfac → O–H* + hfac*", "notation": "A star marks what is bound to the surface. Each gas is the one written molecule, though some would condense or form dimers, as those of Al and Ga do strongly. hfac is hexafluoroacetylacetonate.", "surface": "bare β-Ga₂O₃(010). The reacting atom is one of the top Ga atoms, chosen for its low coordination. It starts with 3 O as neighbours. Only paths that hand the ligand to that atom were searched.", "series": [{"series": "On oxides, Hhfac hands one hfac to a metal atom, while the rest of it bonds to an O atom", "what_changes": "the surface", "here": "bare β-Ga₂O₃(010)"}, {"series": "On bare β-Ga₂O₃(010), HL hands one L to one Ga atom, while the rest of it bonds to an O atom", "what_changes": "the ligand L", "here": "hfac"}], "method": {"slab": "The slab was cut from the bulk crystal, with 6 planes, of which the lowest 2 are held. Its back is bare and relaxed. For this record DFT relaxed all but the 40 held atoms of the slab's 120 (Ga₄₈O₇₂), in a periodic cell of 11.59 by 12.21 Å at 104° (1.37 nm²) that is 27.5 Å high.", "dft": "Plane-wave PAW DFT, with a cutoff of 570 eV (around which the plane waves fade out), the Γ point alone, Gaussian smearing of 0.02 eV and a dipole correction. Each gas is one molecule in a box, at the same cutoff. Structures were converged on r²SCAN+rVV10's own forces, to 0.03 eV/Å unless a doubt says otherwise, by our optimiser, in which a learned potential only chooses the next point. Each energy is then a single point with a search for lower electronic states, magnetic ones included. The values in HSE06-D3(BJ), rev-vdW-DF2, RPBE and ωB97M-V are such single points on r²SCAN+rVV10's structures, and not those methods' own minima or saddles. RPBE has no dispersion term, so can put a state that dispersion binds, as it does a large adsorbed molecule, far too high.", "search": "Paths were searched with the potential PET-MAD (PET-MAD-S 1.6, learned from r²SCAN without spin), with D3(BJ) added. From 16 choices of reacting atoms it relaxed 224 poses with the bonds half made, tried to climb from 41 of them to saddles, and drove the bonds from 20 other starts, and found 19 paths, repeats included. The choices were of these sorts: H goes to a bridging O of the same Ga atom; H goes to a bridging O that isn't bonded to that Ga atom. One of the lowest paths was then tried in DFT. A lower path, or another reaction altogether, may exist. Any barrier between the gas and the path's start wasn't searched for in DFT.", "zero_point_terms": "They are harmonic, from the vibrations of 20 atoms at and around the reacting bonds, with all the others held."}, "known_errors": ["This sort of step hasn't been checked against measurements on surfaces.", "A search with twice the effort and another seed led DFT to a highest saddle or a product over 0.1 eV lower in 8 of 28 repeated cases (by up to 1.19 eV), and to another sort of outcome in 3. On bare oxides alone, it found a lower one in 4 of 7. A finer k-mesh changed 14 cases' energies by 0.003 eV on average (0.4% of their mean size), and by at most 0.01.", "Molecules and crystals passed our check of the changes between like cases, against measured or tabulated enthalpies, which include the vibrations that these energies lack. r²SCAN+rVV10's mean errors, with their shares of the enthalpies' mean size, were 0.17 eV (5%) for 19 sublimations of halides, 0.10 eV (9%) for 13 gaseous dimers and adducts, 0.31 eV (33%) for 9 gas reactions that each exchange two to four F for Cl (half of it from InF₃ alone) and 0.33 eV (35%) for 4 reactions that form gaseous acetylacetonates. In the first two groups its values mostly lie above the enthalpies. On r²SCAN+rVV10's structures the four shares were 4, 8, 50 and 52% in HSE06-D3(BJ); 11, 10, 39 and 46% in rev-vdW-DF2; 43, 42, 41 and 53% in RPBE; 4, 5, 35 and 24% in ωB97M-V.", "Energies are electronic ones, extrapolated to no smearing, with no zero-point, thermal or entropy terms and no spin–orbit coupling. They hold for this slab and coverage, and the slab's size wasn't varied for this case."], "reacting_bonds": {"site_and_mechanism": "H goes to a bridging O of the same Ga atom", "bonds_to_form": ["O122–Ga104", "H121–O111"], "bonds_to_break": ["H121–O134"], "bonds_free_to_break_or_stay": ["O111–Ga104"]}, "outcome": "No barrier was found along this path. DFT followed it downhill to the reacted state. It starts 0.34 eV below the reactants apart, with the gas's nearest atom 2.7 Å from one of the surface's.", "values": [{"quantity": "barrier from the path's start to its end", "definition": "No saddle was found, in r²SCAN+rVV10. The other methods didn't test that.", "eV": {"r²SCAN+rVV10": 0.0}}, {"quantity": "reaction energy", "definition": "The energy of the path's end less that of the reactants apart. It's negative where the step releases energy. The product is the minimum in which this path ends, and may not be the lowest.", "eV": {"r²SCAN+rVV10": -3.05, "HSE06-D3(BJ)": -2.94, "rev-vdW-DF2": -2.51, "RPBE": -1.42, "ωB97M-V": -3.08}, "agreement": "The slab's 4 methods with dispersion agree on the sign, and span 0.57 eV, or 19% of r²SCAN+rVV10's value. RPBE, without dispersion, has the same sign as r²SCAN+rVV10.", "zero_point_term_to_add_eV": {"r²SCAN+rVV10": 0.03}}, {"quantity": "reaction energy once the surface has settled", "definition": "The same equation's energy, with the surface after in the lowest form that a separate search found for the ligand on that atom. It was relaxed by DFT, at a cutoff of 570 eV throughout, and no path to it was calculated. This record's doubts don't cover that form. The surface's own O may have changed sites or bonds in it. In that form, 1 of the surface's own O has changed site. That state's energy includes this, on which the methods can differ much.", "eV": {"r²SCAN+rVV10": -3.53, "rev-vdW-DF2": -2.89, "RPBE": -1.81, "HSE06-D3(BJ)": -3.41, "ωB97M-V": -3.53}, "agreement": "The slab's 4 methods with dispersion agree on the sign, and span 0.64 eV, or 18% of r²SCAN+rVV10's value. RPBE, without dispersion, has the same sign as r²SCAN+rVV10."}], "states": {"about": "All of these are r²SCAN+rVV10's, unless a key names another method. An atom's number is its place in the cell, and a bonded neighbour is any atom within about 1.3 times the sum of the covalent radii, which at a saddle can be a mere contact. Energies count from the surface before the step, with any arriving gas far away. Stiff vibrations are the harmonic ones above 1300 cm⁻¹, of the atoms around the reacting bonds alone. A slab's gap and edges are those of the whole thin slab at its k-points, surface states and underside included, so they aren't the material's own. Where a molecule has no bound empty level, its LUMO is a state of its box. The dipole is the whole cell's, and is positive where its positive end is on top.", "in_order": [{"state": "the surface before the step", "is": "a minimum", "lengths_Å": {"O111–Ga104": 1.73}, "bonded_neighbours_Å": {"Ga104": "O111 1.73, O116 1.79, O98 1.83", "O111": "Ga104 1.73, Ga85 1.85"}, "bader_charges_e": {"Ga104": 1.85, "O111": -1.24}, "gap_eV": {"r²SCAN+rVV10": 1.92, "HSE06-D3(BJ)": 3.11}, "band_edges_from_the_vacuum_eV": {"r²SCAN+rVV10": {"highest_filled": -6.41, "lowest_empty": -4.48}, "HSE06-D3(BJ)": {"highest_filled": -7.19, "lowest_empty": -4.08}}, "dipole_e_Å": 0.0}, {"state": "the arriving gas", "is": "a molecule of C₅H₂O₂F₆", "lengths_Å": {"H121–O134": 1.01}, "stiff_vibrations_per_cm": [1330, 1401, 1477, 1655, 1692, 2896, 3244], "bonded_neighbours_Å": {"H121": "O134 1.01", "O122": "C123 1.23", "O134": "H121 1.01, C129 1.31"}, "bader_charges_e": {"H121": 0.65, "O122": -1.15, "O134": -1.16}, "homo_lumo_gap_eV": {"r²SCAN+rVV10": 3.76, "HSE06-D3(BJ)": 4.67}}, {"state": "the path's start", "is": "no minimum, but the point from which DFT's free relaxation began, as the potential's search placed it", "energy_eV": -0.34, "lengths_Å": {"O122–Ga104": 3.33, "H121–O111": 2.69, "H121–O134": 1.0, "O111–Ga104": 1.73}}, {"state": "the path's end", "is": "a minimum", "energy_eV": -3.05, "lengths_Å": {"O122–Ga104": 1.89, "H121–O111": 0.97, "H121–O134": 2.01, "O111–Ga104": 1.86}, "stiff_vibrations_per_cm": [1322, 1501, 1586, 1668, 3231, 3674], "bonded_neighbours_Å": {"Ga104": "O116 1.80, O98 1.82, O111 1.86, O122 1.89", "O111": "H121 0.97, Ga104 1.86, Ga85 2.00", "H121": "O111 0.97", "O122": "C123 1.25, Ga104 1.89", "O134": "C129 1.27, Ga101 1.97"}, "bader_charges_e": {"Ga104": 2.0, "O111": -1.27, "H121": 0.62, "O122": -1.25, "O134": -1.25, "sum over the atoms from the gas": -0.13}, "gap_eV": {"r²SCAN+rVV10": 1.44, "HSE06-D3(BJ)": 2.57}, "dipole_e_Å": 0.37, "other_bonds_since_the_reactants": "Ga101–O134 formed"}]}, "structures": {"about": "Positions in Å of the reacting groups and the atoms that hold them, with the vacuum along +z. The minima and saddles are r²SCAN+rVV10's. The slab is periodic in its plane, so two bonded atoms may be printed a cell apart.", "the path's start": "Ga85 1.57 9.99 12.35; O98 4.45 11.78 12.23; Ga101 1.48 13.29 13.45; Ga104 4.31 10.41 13.45; O111 2.69 9.96 13.84; O116 5.86 9.57 13.76; H121 3.09 10.65 16.41; O122 4.27 9.46 16.64; C123 4.67 9.76 17.77; C124 5.69 8.85 18.49; F125 5.17 8.42 19.65; F126 6.02 7.80 17.76; F127 6.80 9.55 18.78; C128 4.24 10.92 18.49; C129 3.28 11.71 17.94; C130 2.76 12.96 18.63; F131 3.42 13.19 19.77; F132 2.91 14.03 17.84; F133 1.46 12.83 18.91; O134 2.70 11.49 16.78; H135 4.65 11.16 19.46", "the path's end": "Ga85 1.51 9.95 12.20; O98 4.36 11.83 12.25; Ga101 1.45 13.13 13.60; Ga104 4.41 10.70 13.68; O111 2.77 9.84 13.75; O116 5.82 9.58 13.72; H121 2.23 10.17 14.48; O122 4.60 11.69 15.27; C123 4.31 12.18 16.39; C124 5.57 12.56 17.20; F125 5.31 12.74 18.50; F126 6.50 11.60 17.08; F127 6.09 13.70 16.72; C128 3.07 12.46 16.97; C129 1.84 12.38 16.34; C130 0.62 12.96 17.09; F131 0.74 12.85 18.42; F132 0.51 14.26 16.79; F133 -0.50 12.34 16.72; O134 1.60 11.95 15.18; H135 3.09 12.84 17.98"}, "run_times": ["search for a molecule's low forms with the learned potential OrbMol-v2 (15 atoms): 82 s on 8 vCPUs (AMD EPYC).", "search for the step's paths with the learned potential PET-MAD and D3(BJ) (135 atoms): 3,224 s on 16 vCPUs (Intel Xeon).", "r²SCAN+rVV10 relaxation, with the learned potential PET-MAD choosing the steps, 8 runs (120 to 135 atoms): 56 to 155 s each on 16 vCPUs (AMD EPYC).", "r²SCAN+rVV10 single point, with a search for lower electronic states, 10 runs (120 to 135 atoms): 66 to 136 s each on 16 vCPUs (AMD EPYC).", "r²SCAN+rVV10 relaxation of a molecule in the DFT code, with the learned potential PET-MAD choosing the steps (15 atoms): 44 s on 8 vCPUs (AMD EPYC).", "r²SCAN+rVV10 single point of a molecule in the DFT code, with a search for lower electronic states (15 atoms): 38 s on 8 vCPUs (AMD EPYC).", "r²SCAN+rVV10 search for saddles and their ends in the DFT code, with the learned potential PET-MAD choosing the steps (135 atoms): 413 s on 16 vCPUs (AMD EPYC).", "rev-vdW-DF2 single point of a molecule in the DFT code, with a search for lower electronic states (15 atoms): 22 s on 8 vCPUs (AMD EPYC).", "RPBE single point of a molecule in the DFT code, with a search for lower electronic states (15 atoms): 12 s on 8 vCPUs (AMD EPYC).", "HSE06-D3(BJ) single point of a molecule in the DFT code, with a search for lower electronic states, 2 runs (15 atoms): 17 to 19 s each on one H200.", "ωB97M-V single point of a molecule in the DFT code, with a search for lower electronic states, 2 runs (15 atoms): 18 to 22 s each on one H200.", "rev-vdW-DF2 single point, with a search for lower electronic states, 3 runs (120 to 135 atoms): 42 to 112 s each on 16 vCPUs (AMD EPYC, Intel Xeon 6975P-C).", "RPBE single point, with a search for lower electronic states, 3 runs (120 to 135 atoms): 30 to 71 s each on 16 vCPUs (AMD EPYC, AMD EPYC 9755).", "HSE06-D3(BJ) single point, with a search for lower electronic states (120 atoms): 12 s on one H200.", "ωB97M-V single point, with a search for lower electronic states (120 atoms): 27 s on one H200.", "HSE06-D3(BJ) single point, with a search for lower electronic states, 2 runs (135 atoms): 21 to 25 s each on one H100.", "ωB97M-V single point, with a search for lower electronic states, 2 runs (135 atoms): 45 to 48 s each on one H100.", "r²SCAN+rVV10 force constants by finite differences in the DFT code, 2 runs (120 to 135 atoms): 384 to 1,802 s each on 16 vCPUs (AMD EPYC).", "r²SCAN+rVV10 force constants by finite differences in the DFT code (15 atoms): 638 s on 8 vCPUs (AMD EPYC).", "search for low forms with the learned potential PET-MAD and D3(BJ), 4 runs (122 to 135 atoms): 1,540 to 3,281 s each on 16 vCPUs (AMD EPYC).", "search for low forms with the learned potential PET-MAD and D3(BJ) (120 atoms): 2,287 s on 32 vCPUs (AMD EPYC).", "r²SCAN+rVV10 relaxation of a molecule in the DFT code, with the learned potential OrbMol-v2 choosing the steps (15 atoms): 27 s on 16 vCPUs (AMD EPYC).", "r²SCAN+rVV10 single point of a molecule in the DFT code, with a search for lower electronic states (15 atoms): 29 s on 16 vCPUs (AMD EPYC).", "rev-vdW-DF2 single point of a molecule in the DFT code, with a search for lower electronic states (15 atoms): 20 s on 16 vCPUs (AMD EPYC).", "RPBE single point of a molecule in the DFT code, with a search for lower electronic states (15 atoms): 13 s on 16 vCPUs (AMD EPYC)."]}